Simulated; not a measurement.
{"formula": "Zr2Pt5Si3", "space_group": "Cmc2_1", "property": "relaxed structure and formation energy", "method": {"name": "r²SCAN", "program": "our DFT code", "known_error": "On alloys and other crystals with few anions or none in our tests, it missed measured formation enthalpies by 0.05 eV per atom and volumes by 1.5% on average. Its competing phases and elements may have used any of our builds. Put on one zero, their energies agreed within 0.13 meV per atom in nine of ten, but about one magnetic run in fifty ended in another state."}, "notes": ["A learned potential took the relaxation's first steps, and DFT finished it. No distortion of lower symmetry was looked for, except any that an order of spins or orbitals brings, so the crystal may be unstable against one.", "The values with spin–orbit coupling rest on a further run, with no atom moved. All the others leave it out. In our tests on six compounds, our DFT code and VASP differed by 0.01 eV per atom on average in the coupling's effect on the formation energy.", "The hull is built from a list of measured and predicted phases of these elements, in the same method. Most of those were relaxed by a learned potential and then loosely by DFT, which in a few left the potential's cell as it was.", "In our tests the cohesive energies of 22 transition metals missed by 0.4 eV per atom on average, and a compound carries its elements' errors in proportion.", "The states at the Fermi level are averaged over about 0.1 eV.", "A label such as Zr1 counts that element's sites, in the structure's order.", "The formation energy is relative to ω-Zr (lower in r²SCAN than its usual form), fcc Pt and diamond Si.", "Our list of phases has no other structure of this formula, so none was compared."], "structure": {"cell": {"a": 4.118, "b": 23.054, "c": 6.705}, "sites": [["Zr", "4a", 0, 0.0214, 0], ["Zr", "4a", 0, 0.3252, 0.0215], ["Pt", "4a", 0, 0.1078, 0.3138], ["Pt", "4a", 0, 0.1937, 0.8595], ["Pt", "4a", 0, 0.2258, 0.2748], ["Pt", "4a", 0, 0.3809, 0.5268], ["Pt", "4a", 0, 0.4503, 0.1928], ["Si", "4a", 0, 0.1041, 0.6795], ["Si", "4a", 0, 0.2768, 0.5822], ["Si", "4a", 0, 0.4495, 0.8087]], "relaxed_in": "r²SCAN", "before_relaxation": {"source": "a calculated one from the Alexandria database", "space_group": "Cmc2_1", "cell": {"a": 4.159, "b": 23.164, "c": 6.721}, "sites": [["Zr", "4a", 0, 0.0215, 0], ["Zr", "4a", 0, 0.3254, 0.0271], ["Pt", "4a", 0, 0.1074, 0.3163], ["Pt", "4a", 0, 0.194, 0.8637], ["Pt", "4a", 0, 0.2253, 0.2814], ["Pt", "4a", 0, 0.3805, 0.5284], ["Pt", "4a", 0, 0.4501, 0.1934], ["Si", "4a", 0, 0.104, 0.6826], ["Si", "4a", 0, 0.2766, 0.5894], ["Si", "4a", 0, 0.4498, 0.8099]]}}, "values": {"formation_energy_eV_per_atom": -1.0, "energy_above_hull_meV_per_atom": 57, "cohesive_energy_eV_per_atom": 6.38, "band_gap_eV": 0.0, "states_at_fermi_level_per_eV_per_atom": 0.36, "unenhanced_sommerfeld_coefficient_mJ_per_K2_per_mol_of_atoms": 0.86, "density_g_per_cm3": 12.96, "volume_Å3_per_atom": 15.92, "magnetic_order": "none", "formation_energy_with_spin_orbit_eV_per_atom": -0.983, "band_gap_with_spin_orbit_eV": 0.0, "states_at_fermi_level_with_spin_orbit_per_eV_per_atom": 0.35, "dimensions_of_bonding": 3, "is_polar": true, "nearest_neighbours_Å": {"Pt–Si": 2.37, "Zr–Si": 2.83}, "neighbours": {"Zr1": "6 Si at 2.87 to 3.14 Å, 8 Pt at 2.90 to 3.23 Å and 2 Zr at 3.50 Å", "Zr2": "6 Si (2 at 2.83, 3 at 3.15 and 1 at 3.20 Å) and 9 Pt at 2.85 to 3.22 Å", "Pt1": "3 Si at 2.45 Å, 3 Pt (1 at 2.73 and 2 at 2.83 Å) and 4 Zr (1 at 2.90, 2 at 2.93 and 1 at 3.23 Å)", "Pt2": "4 Si (1 at 2.39, 2 at 2.63 and 1 at 2.67 Å), 5 Pt (2 at 2.83, 1 at 2.88 and 2 at 2.91 Å) and 3 Zr (2 at 3.09 and 1 at 3.22 Å)", "Pt3": "3 Si (1 at 2.37 and 2 at 2.43 Å), 4 Pt (1 at 2.73, 2 at 2.83 and 1 at 2.88 Å) and 3 Zr (1 at 2.85 and 2 at 2.89 Å)", "Pt4": "4 Si (1 at 2.43, 1 at 2.46 and 2 at 3.13 Å), 5 Pt (1 at 2.75, 2 at 2.83 and 2 at 2.91 Å) and 2 Zr at 3.06 Å", "Pt5": "4 Si (2 at 2.41, 1 at 2.44 and 1 at 2.58 Å), 1 Pt at 2.75 Å and 5 Zr (2 at 2.93, 2 at 2.98 and 1 at 3.11 Å)", "Si1": "6 Pt (4 at 2.39 to 2.45 and 2 at 3.13 Å) and 4 Zr (2 at 2.83, 1 at 2.87 and 1 at 3.14 Å)", "Si2": "7 Pt at 2.37 to 2.67 Å and 3 Zr at 3.15 Å", "Si3": "5 Pt at 2.44 to 2.58 Å and 5 Zr (2 at 2.94, 2 at 3.00 and 1 at 3.20 Å)"}, "shortest_distances_of_other_pairs_Å": {"Si–Si": 3.46}, "lowest_mixture_of_other_formulas": [{"formula": "ZrPtSi", "space_group": "Pnma", "share_of_atoms": 0.525, "formation_energy_eV_per_atom": -1.236, "structure_is_from": "the Materials Project"}, {"formula": "Pt2Si", "space_group": "I4/mmm", "share_of_atoms": 0.3, "formation_energy_eV_per_atom": -0.769, "structure_is_from": "the Materials Project"}, {"formula": "ZrPt5Si", "space_group": "P4/mmm", "share_of_atoms": 0.175, "formation_energy_eV_per_atom": -1.013, "structure_is_by_analogy": true}], "energy_above_that_mixture_meV_per_atom": 57}, "notes_on_the_results": {"notes": ["No lower state came from starting with parallel or opposed spins."]}, "run_times": {"relaxation_and_ground_state": ["The learned potential PET-MAD, first guess at the structure, which DFT may not use (20 atoms): 10 s on 4 vCPUs (AMD EPYC).", "Our DFT code, r²SCAN single point, 2 runs (20 atoms): 56 s (120 k-points, light settings) and 71 s (36 k-points, spin-polarised) on 4 vCPUs (Intel Xeon).", "Our DFT code, r²SCAN single point, 10 runs: from 15 s (20 atoms, 192 k-points, light settings) to 4.0 min (40 atoms, 96 k-points, spin-polarised, light settings) on 16 vCPUs (Intel Xeon), summing to 10 min.", "Our DFT code, r²SCAN relaxation (20 atoms, 120 k-points, 6 steps): 46 s on 16 vCPUs (Intel Xeon).", "Our DFT code, r²SCAN single point with band energies (20 atoms, 144 k-points, bands at 168 k-points): 47 s on 16 vCPUs (Intel Xeon).", "Our DFT code, r²SCAN single point with density of states (20 atoms, 100 k-points, 800-point k-mesh for the density of states): 68 s on 16 vCPUs (Intel Xeon).", "Our DFT code, r²SCAN+SOC single point with density of states (20 atoms, 100 k-points, 800-point k-mesh for the density of states): 86 s on 16 vCPUs (AMD EPYC).", "Together these used 4.0 vCPU-hours."]}}